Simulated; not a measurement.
{"formula": "NbS2", "space_group": "R-3m", "property": "surface energy and work function", "of": {"face": "(1 0 -1 10)", "termination": "half a plane of S, with Nb at 0.78 Å beneath it as cut"}, "method": {"name": "r²SCAN+rVV10 on a slab", "program": "dft", "known_error": "In our r²SCAN tests, work functions were 0.2 eV too low on average and up to 0.7 (37 faces of 16 crystals), and five elements' mean surface energies within 21% of measurement; compounds' are untested."}, "notes": ["The surface stress is rough: in our test on one face of a metal, it went from 0.8 to 1.9 N/m with the mesh and the thickness.", "Layers, chains or molecules can stay where the learned potential left them, with forces under the limit, so the outer atoms' moves are unsure.", "The cut leaves half of one plane on each side, and a face that ends in a whole plane can have very different values.", "The cut breaks 5.2 Nb–S (2.48 Å) bonds per nm², for the two new faces together.", "The slab is bare and stoichiometric. A learned potential (PET-OMat) chose its cut and starting positions, from which r²SCAN+rVV10 relaxed it. A reconstruction may have been missed, and no other thickness was tried."], "caution": "The crystal's structure or ground state is in some doubt; see the notes after the results.", "values": {"surface_energy_J_per_m2": 0.37, "work_function_eV": 5.34, "tensile_surface_stress_averaged_over_directions_N_per_m": 0.0, "outer_atoms_move_out_from_slab_middle_A": {"S": -0.1}}, "structure": {"cell": {"a": 3.373, "c": 18.238}, "sites": [["Nb", "3a", 0, 0, 0], ["S", "6c", 0, 0, 0.2495]], "relaxed_in": "r²SCAN+rVV10", "starting_structure": "a calculated one from the Materials Project", "slab": {"atoms": 30, "thickness_A": 15.5, "surface_cell": {"a": 3.37, "b": 11.48, "gamma": 90.0}}}, "ground_state": {"method": "r²SCAN+rVV10", "program": "dft", "energy_above_hull_meV_per_atom": 50, "magnetic_order": "none"}, "notes_on_the_results": {"notes": ["The remaining notes are on the crystal's structure and ground state.", "The crystal lies 50 meV per atom above another structure of this formula, one from the Materials Project in space group P6_3/mmc."]}, "run_times": {"this_property": ["The learned potential PET-OMat, first guess at the structure, which DFT may not use (3 atoms): 8 s on 4 vCPUs (AMD EPYC).", "The learned potential PET-OMat, screening and relaxations of candidate slabs, 3 runs (at most 112 atoms): from 34 s (1 face) to 65 s (12 faces) on 16 vCPUs, summing to 2.4 min.", "r²SCAN+rVV10 relaxation in a fixed cell, 3 runs (cell with vacuum): from 5 s (9 atoms, 121 k-points, 3 steps) to 40 s (30 atoms, 44 k-points, 8 steps) on 16 vCPUs (AMD EPYC), summing to 77 s.", "r²SCAN+rVV10 single point, 2 runs: 12 s (9 atoms, 289 k-points, cell with vacuum) and 19 s (3 atoms, 3,179 k-points) on 4 vCPUs (AMD EPYC).", "r²SCAN+rVV10 single point, 4 runs: from 17 s (3 atoms, 3,570 k-points) to 29 s (30 atoms, 85 k-points, cell with vacuum) on 16 vCPUs (AMD EPYC), summing to 87 s.", "Together these used 84 vCPU-minutes.", "These runs were for 3 cuts of its faces together."]}}